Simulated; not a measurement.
{"formula": "Sr6N3H2I", "space_group": "P-3m1", "property": "spin–orbit splittings at the band edges", "method": {"name": "r²SCAN with spin–orbit coupling", "program": "dft", "known_error": "In our tests on 11 semiconductors with no atom heavier than tellurium, r²SCAN's split-off energies were typically 5% under the measured ones (in Carrier and Wei, arXiv:cond-mat/0403409), while its gaps are usually too narrow, and its spin splittings have had only one test against measurement (Sakano et al., arXiv:1205.3005)."}, "notes": ["The bands, and so the gap, were made self-consistent with spin–orbit coupling, with no atom moved.", "The crystal has an inversion, which with time reversal keeps every level twofold, so no band's spins are split.", "The remaining notes are on the crystal's structure and ground state.", "The gap in r²SCAN is typically 20 to 30% too narrow, by our tests."], "values": {"r²SCAN_gap_without_the_coupling_eV": 2.22, "r²SCAN_gap_with_the_coupling_eV": 2.21, "valence_top_at": "M", "conduction_bottom_at": "M", "valence_spin_splitting_meV": 0, "valence_spin_splitting_coefficient_α_eV_Å": 0, "conduction_spin_splitting_meV": 0, "conduction_spin_splitting_coefficient_α_eV_Å": 0}, "structure": {"cell": {"a": 3.886, "c": 20.344}, "sites": [["Sr", "2c", 0, 0, 0.2403], ["Sr", "2d", "1/3", "2/3", 0.0659], ["Sr", "2d", "1/3", "2/3", 0.6279], ["N", "1a", 0, 0, 0], ["N", "2d", "1/3", "2/3", 0.3063], ["H", "2d", "1/3", "2/3", 0.8469], ["I", "1b", 0, 0, 0.5]], "relaxed_in": "r²SCAN", "starting_structure": "a calculated one, made by putting other elements into a structure from the Materials Project or the Crystallography Open Database and relaxing it with the learned potential PET-OMat"}, "ground_state": {"method": "r²SCAN", "program": "dft", "energy_above_hull_meV_per_atom": 11, "magnetic_order": "none"}, "notes_on_the_results": {"notes": ["Without the coupling, neither edge is a threefold level that lies clear of the other bands, so no split-off energy is given."]}, "run_times": {"this_property": ["r²SCAN+SOC single point with band energies (12 atoms, 36 k-points, with a search for the band edges over many further k-points): 11 s on 16 vCPUs (Intel Xeon)."]}}